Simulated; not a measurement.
{"formula": "LuV2O6", "space_group": "P-1", "property": "infrared spectrum", "method": {"name": "r²SCAN+U (U = 1 eV on V), from the harmonic vibrations at Γ and the Born charges, with those charges from Berry phases, and with the electronic permittivity in HSE06", "program": "dft", "known_error": "In our tests of r²SCAN on 200 measured infrared and Raman lines of 41 crystals, half of the frequencies were within 1.6% and nine in ten within 7%, soft ones worst, but no intensity was compared with a measurement; none of those tests was on a magnet."}, "notes": ["In our tests HSE06's electronic permittivity was 5% below the measured one in MnO, and 7 to 25% below PBEsol+U's in four oxides.", "By symmetry, the optical modes are 27Ag, seen in Raman spectra alone; and 24Au, seen in infrared spectra alone.", "Only a few kinds of bond are examined in naming a mode's motion, so it may also stretch others.", "The lines are at their harmonic, transverse frequencies. Stability away from Γ wasn't calculated. Intensities are areas, averaged over directions and for a mole of the formula as it's written. A relative one has the largest as 100, and is null where symmetry forbids the line. Only the main shares of the kinetic energy are given.", "The remaining notes are on the crystal's structure and ground state.", "r²SCAN+U can choose the wrong magnetic order, or give one to a crystal that really has none.", "A U can give moments to a compound with one d electron that really has none, as it does the metal SrVO₃, and VO₂, whose ions really pair.", "With a U, an order of the d orbitals can distort a crystal far more than it really does."], "caution": "Some of these results are doubtful; see the notes after them.", "values": {"infrared_active_lines": 24, "strongest_line_cm-1": 782, "its_intensity_km_per_mol": 1588, "total_intensity_km_per_mol": 11609, "highest_polar_longitudinal_frequency_cm-1": 947, "lines": [{"frequency_cm-1": 80, "symmetry": "Ag", "relative_intensity": null, "raman_active": true, "kinetic_energy": "Lu 79%"}, {"frequency_cm-1": 97, "symmetry": "Ag", "relative_intensity": null, "raman_active": true, "kinetic_energy": "Lu 94%"}, {"frequency_cm-1": 126, "symmetry": "Au", "relative_intensity": 0, "raman_active": false, "kinetic_energy": "Lu 46%, V 33%, O 21%"}, {"frequency_cm-1": 132, "symmetry": "Ag", "relative_intensity": null, "raman_active": true, "kinetic_energy": "Lu 78%"}, {"frequency_cm-1": 149, "symmetry": "Au", "relative_intensity": 27, "raman_active": false, "kinetic_energy": "O 42%, Lu 40%, V 18%"}, {"frequency_cm-1": 156, "symmetry": "Au", "relative_intensity": 11, "raman_active": false, "kinetic_energy": "O 40%, Lu 40%, V 20%"}, {"frequency_cm-1": 172, "symmetry": "Ag", "relative_intensity": null, "raman_active": true, "kinetic_energy": "O 76%, V 17%"}, {"frequency_cm-1": 181, "symmetry": "Ag", "relative_intensity": null, "raman_active": true, "kinetic_energy": "O 70%, V 28%"}, {"frequency_cm-1": 186, "symmetry": "Au", "relative_intensity": 2, "raman_active": false, "kinetic_energy": "O 75%, V 22%"}, {"frequency_cm-1": 197, "symmetry": "Ag", "relative_intensity": null, "raman_active": true, "kinetic_energy": "V 48%, O 48%"}, {"frequency_cm-1": 211, "symmetry": "Au", "relative_intensity": 1, "raman_active": false, "kinetic_energy": "O 72%, V 27%"}, {"frequency_cm-1": 216, "symmetry": "Ag", "relative_intensity": null, "raman_active": true, "kinetic_energy": "V 56%, O 42%"}, {"frequency_cm-1": 226, "symmetry": "Au", "relative_intensity": 8, "raman_active": false, "kinetic_energy": "O 46%, V 45%"}, {"frequency_cm-1": 230, "symmetry": "Ag", "relative_intensity": null, "raman_active": true, "kinetic_energy": "O 55%, V 39%"}, {"frequency_cm-1": 240, "symmetry": "Ag", "relative_intensity": null, "raman_active": true, "kinetic_energy": "O 59%, V 37%"}, {"frequency_cm-1": 245, "symmetry": "Ag", "relative_intensity": null, "raman_active": true, "kinetic_energy": "O 56%, V 42%"}, {"frequency_cm-1": 258, "symmetry": "Au", "relative_intensity": 18, "raman_active": false, "kinetic_energy": "O 77%"}, {"frequency_cm-1": 268, "symmetry": "Au", "relative_intensity": 8, "raman_active": false, "kinetic_energy": "O 88%"}, {"frequency_cm-1": 269, "symmetry": "Ag", "relative_intensity": null, "raman_active": true, "kinetic_energy": "O 82%"}, {"frequency_cm-1": 271, "symmetry": "Ag", "relative_intensity": null, "raman_active": true, "kinetic_energy": "O 64%, V 26%"}, {"frequency_cm-1": 282, "symmetry": "Au", "relative_intensity": 23, "raman_active": false, "kinetic_energy": "O 78%, V 22%"}, {"frequency_cm-1": 315, "symmetry": "Ag", "relative_intensity": null, "raman_active": true, "kinetic_energy": "O 84%, V 15%"}, {"frequency_cm-1": 321, "symmetry": "Au", "relative_intensity": 10, "raman_active": false, "kinetic_energy": "O 70%, V 29%"}, {"frequency_cm-1": 341, "symmetry": "Au", "relative_intensity": 25, "raman_active": false, "kinetic_energy": "O 74%, V 23%"}, {"frequency_cm-1": 351, "symmetry": "Ag", "relative_intensity": null, "raman_active": true, "kinetic_energy": "O 69%, V 30%"}, {"frequency_cm-1": 358, "symmetry": "Au", "relative_intensity": 32, "raman_active": false, "kinetic_energy": "O 86%"}, {"frequency_cm-1": 376, "symmetry": "Au", "relative_intensity": 19, "raman_active": false, "kinetic_energy": "O 68%, V 32%"}, {"frequency_cm-1": 376, "symmetry": "Ag", "relative_intensity": null, "raman_active": true, "kinetic_energy": "O 76%, V 22%"}, {"frequency_cm-1": 409, "symmetry": "Ag", "relative_intensity": null, "raman_active": true, "kinetic_energy": "O 84%, V 16%"}, {"frequency_cm-1": 414, "symmetry": "Ag", "relative_intensity": null, "raman_active": true, "kinetic_energy": "O 78%, V 21%"}, {"frequency_cm-1": 421, "symmetry": "Au", "relative_intensity": 36, "raman_active": false, "kinetic_energy": "O 84%"}, {"frequency_cm-1": 428, "symmetry": "Au", "relative_intensity": 5, "raman_active": false, "kinetic_energy": "O 58%, V 41%"}, {"frequency_cm-1": 444, "symmetry": "Ag", "relative_intensity": null, "raman_active": true, "kinetic_energy": "O 70%, V 29%"}, {"frequency_cm-1": 467, "symmetry": "Au", "relative_intensity": 25, "raman_active": false, "kinetic_energy": "O 69%, V 30%"}, {"frequency_cm-1": 479, "symmetry": "Ag", "relative_intensity": null, "raman_active": true, "kinetic_energy": "O 94%"}, {"frequency_cm-1": 480, "symmetry": "Au", "relative_intensity": 58, "raman_active": false, "kinetic_energy": "O 87%"}, {"frequency_cm-1": 489, "symmetry": "Ag", "relative_intensity": null, "raman_active": true, "kinetic_energy": "O 66%, V 33%"}, {"frequency_cm-1": 504, "symmetry": "Ag", "relative_intensity": null, "raman_active": true, "kinetic_energy": "O 85%"}, {"frequency_cm-1": 508, "symmetry": "Au", "relative_intensity": 60, "raman_active": false, "kinetic_energy": "O 85%"}, {"frequency_cm-1": 548, "symmetry": "Au", "relative_intensity": 85, "raman_active": false, "kinetic_energy": "O 78%, V 22%", "motion": "stretches V–O"}, {"frequency_cm-1": 614, "symmetry": "Au", "relative_intensity": 77, "raman_active": false, "kinetic_energy": "O 84%, V 15%", "motion": "stretches V–O"}, {"frequency_cm-1": 655, "symmetry": "Ag", "relative_intensity": null, "raman_active": true, "kinetic_energy": "O 91%", "motion": "stretches V–O"}, {"frequency_cm-1": 684, "symmetry": "Ag", "relative_intensity": null, "raman_active": true, "kinetic_energy": "O 87%", "motion": "stretches V–O"}, {"frequency_cm-1": 720, "symmetry": "Ag", "relative_intensity": null, "raman_active": true, "kinetic_energy": "O 88%", "motion": "stretches V–O"}, {"frequency_cm-1": 722, "symmetry": "Au", "relative_intensity": 53, "raman_active": false, "kinetic_energy": "O 84%, V 16%", "motion": "stretches V–O"}, {"frequency_cm-1": 782, "symmetry": "Au", "relative_intensity": 100, "raman_active": false, "kinetic_energy": "O 81%, V 19%", "motion": "stretches V–O"}, {"frequency_cm-1": 796, "symmetry": "Ag", "relative_intensity": null, "raman_active": true, "kinetic_energy": "O 78%, V 22%", "motion": "stretches V–O"}, {"frequency_cm-1": 826, "symmetry": "Au", "relative_intensity": 23, "raman_active": false, "kinetic_energy": "O 92%", "motion": "stretches V–O"}, {"frequency_cm-1": 832, "symmetry": "Au", "relative_intensity": 24, "raman_active": false, "kinetic_energy": "O 82%, V 18%", "motion": "stretches V–O"}, {"frequency_cm-1": 836, "symmetry": "Ag", "relative_intensity": null, "raman_active": true, "kinetic_energy": "O 86%", "motion": "stretches V–O"}, {"frequency_cm-1": 880, "symmetry": "Ag", "relative_intensity": null, "raman_active": true, "kinetic_energy": "O 86%", "motion": "stretches V–O"}]}, "structure": {"cell": {"a": 5.083, "b": 6.584, "c": 7.247, "alpha": 74.67, "beta": 69.52, "gamma": 69.78}, "sites": [["Lu", "2i", 0.0266, 0.0337, 0.2197], ["V", "2i", 0.2476, 0.3572, 0.3547], ["V", "2i", 0.2823, 0.3794, 0.8333], ["O", "2i", 0.1415, 0.3836, 0.1238], ["O", "2i", 0.1774, 0.4487, 0.5865], ["O", "2i", 0.188, 0.1199, 0.8971], ["O", "2i", 0.1988, 0.1053, 0.4491], ["O", "2i", 0.3478, 0.7061, 0.2243], ["O", "2i", 0.381, 0.6923, 0.7439]], "relaxed_in": "r²SCAN+U (U = 1 eV on V)", "starting_structure": "a calculated one from the Alexandria database"}, "ground_state": {"method": "r²SCAN+U", "program": "dft", "energy_above_hull_meV_per_atom": 65, "magnetic_order": "antiferromagnetic", "kind_of_order_is_decided_in_this_method": false}, "notes_on_the_results": {"notes": ["The second strongest line, at 548 cm⁻¹, is 85% as strong as the strongest, so a small error could make them change places.", "The Born charges, as means over directions and each element's atoms, are 4.31 for Lu, 4.97 for V and −2.37 for O. A line's dipole needn't follow from the mean Born charges, since their principal values run from 3.37 to 6.58 for V and from −4.72 to −0.76 for O.", "The remaining notes are on the crystal's structure and ground state.", "The crystal's relaxation began in space group C2/m with 9 atoms in the primitive cell, and didn't keep that symmetry.", "Against the structure on which the magnetic orders were first compared, the lowest one's relaxation strains the crystal by up to 1.5% and shifts atoms by up to 0.30 Å."]}, "run_times": {"this_property": ["r²SCAN+U finite-difference Γ-point phonons with their ground state (36 atoms, 60 k-points, spin-polarised): 2.8 h on 16 vCPUs (AMD EPYC).", "r²SCAN+U single point with Berry-phase polarisation, 55 runs (36 atoms, 160 k-points, spin-polarised): 8.6 to 15 min each on 32 vCPUs, summing to 9.6 h.", "HSE06 single point (36 atoms, 24 k-points, spin-polarised): 23 min on 16 vCPUs (AMD EPYC).", "HSE06 DFPT permittivity and Born charges with their ground state (36 atoms, 24 k-points, spin-polarised): 2.1 h on 32 vCPUs (AMD EPYC).", "Together these used 424 vCPU-hours."]}}